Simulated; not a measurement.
{"formula": "BaSrMgAs2", "space_group": "Cmc2_1", "property": "infrared spectrum", "method": {"name": "r²SCAN+rVV10, from the harmonic vibrations at Γ and the Born charges, with the response to a field in r²SCAN", "program": "dft", "known_error": "In our tests of r²SCAN on 200 measured infrared and Raman lines of 41 crystals, half of the frequencies were within 1.6% and nine in ten within 7%, soft ones worst, but no intensity was compared with a measurement."}, "notes": ["By symmetry, the optical modes are 5A2, seen in Raman spectra alone; and 9A1 + 4B1 + 9B2, seen in both Raman and infrared spectra.", "Only a few kinds of bond are examined in naming a mode's motion, so it may also stretch others.", "The lines are at their harmonic, transverse frequencies. Stability away from Γ wasn't calculated. Intensities are areas, averaged over directions and for a mole of the formula as it's written. A relative one has the largest as 100, and is null where symmetry forbids the line. Brackets give the direction of the field that is absorbed. Only the main shares of the kinetic energy are given.", "The remaining notes are on the crystal's structure and ground state.", "The gap in r²SCAN+rVV10 is typically 20 to 30% too narrow, by our tests."], "caution": "Some of these results are doubtful; see the notes after them.", "values": {"infrared_active_lines": 22, "strongest_line_cm-1": 263, "its_intensity_km_per_mol": 264, "total_intensity_km_per_mol": 1439, "highest_polar_longitudinal_frequency_cm-1": 287, "lines": [{"frequency_cm-1": 59, "symmetry": "A1 (∥ c)", "relative_intensity": 0, "raman_active": true, "kinetic_energy": "Ba 53%, As 36%"}, {"frequency_cm-1": 73, "symmetry": "B2 (∥ b)", "relative_intensity": 0, "raman_active": true, "kinetic_energy": "Ba 40%, Sr 30%, As 21%"}, {"frequency_cm-1": 73, "symmetry": "A2", "relative_intensity": null, "raman_active": true, "kinetic_energy": "Sr 55%, Ba 30%, As 15%"}, {"frequency_cm-1": 74, "symmetry": "B1 (∥ a)", "relative_intensity": 0, "raman_active": true, "kinetic_energy": "Sr 47%, Ba 42%"}, {"frequency_cm-1": 83, "symmetry": "A2", "relative_intensity": null, "raman_active": true, "kinetic_energy": "Ba 66%, Sr 21%"}, {"frequency_cm-1": 91, "symmetry": "A1 (∥ c)", "relative_intensity": 1, "raman_active": true, "kinetic_energy": "Sr 38%, Ba 31%, As 24%"}, {"frequency_cm-1": 97, "symmetry": "A1 (∥ c)", "relative_intensity": 0, "raman_active": true, "kinetic_energy": "Sr 45%, Ba 37%, As 17%"}, {"frequency_cm-1": 101, "symmetry": "B2 (∥ b)", "relative_intensity": 18, "raman_active": true, "kinetic_energy": "Ba 51%, As 41%"}, {"frequency_cm-1": 114, "symmetry": "A2", "relative_intensity": null, "raman_active": true, "kinetic_energy": "As 69%, Sr 16%"}, {"frequency_cm-1": 123, "symmetry": "B1 (∥ a)", "relative_intensity": 18, "raman_active": true, "kinetic_energy": "As 65%, Sr 25%"}, {"frequency_cm-1": 125, "symmetry": "B2 (∥ b)", "relative_intensity": 55, "raman_active": true, "kinetic_energy": "Sr 58%, As 26%"}, {"frequency_cm-1": 126, "symmetry": "A2", "relative_intensity": null, "raman_active": true, "kinetic_energy": "As 91%"}, {"frequency_cm-1": 129, "symmetry": "B2 (∥ b)", "relative_intensity": 18, "raman_active": true, "kinetic_energy": "Sr 43%, Ba 39%, As 18%"}, {"frequency_cm-1": 129, "symmetry": "A1 (∥ c)", "relative_intensity": 53, "raman_active": true, "kinetic_energy": "As 61%, Ba 23%"}, {"frequency_cm-1": 131, "symmetry": "A1 (∥ c)", "relative_intensity": 0, "raman_active": true, "kinetic_energy": "As 51%, Sr 29%"}, {"frequency_cm-1": 133, "symmetry": "B1 (∥ a)", "relative_intensity": 86, "raman_active": true, "kinetic_energy": "As 72%, Ba 22%"}, {"frequency_cm-1": 141, "symmetry": "A1 (∥ c)", "relative_intensity": 5, "raman_active": true, "kinetic_energy": "As 80%"}, {"frequency_cm-1": 147, "symmetry": "B2 (∥ b)", "relative_intensity": 1, "raman_active": true, "kinetic_energy": "As 81%"}, {"frequency_cm-1": 156, "symmetry": "B2 (∥ b)", "relative_intensity": 21, "raman_active": true, "kinetic_energy": "As 69%, Sr 28%"}, {"frequency_cm-1": 161, "symmetry": "B2 (∥ b)", "relative_intensity": 4, "raman_active": true, "kinetic_energy": "As 92%"}, {"frequency_cm-1": 162, "symmetry": "A1 (∥ c)", "relative_intensity": 47, "raman_active": true, "kinetic_energy": "As 69%, Sr 27%"}, {"frequency_cm-1": 175, "symmetry": "A1 (∥ c)", "relative_intensity": 62, "raman_active": true, "kinetic_energy": "Mg 81%, As 16%", "motion": "stretches Mg–As"}, {"frequency_cm-1": 208, "symmetry": "B2 (∥ b)", "relative_intensity": 7, "raman_active": true, "kinetic_energy": "Mg 79%", "motion": "stretches Mg–As"}, {"frequency_cm-1": 255, "symmetry": "B2 (∥ b)", "relative_intensity": 37, "raman_active": true, "kinetic_energy": "Mg 90%", "motion": "stretches Mg–As"}, {"frequency_cm-1": 263, "symmetry": "B1 (∥ a)", "relative_intensity": 100, "raman_active": true, "kinetic_energy": "Mg 85%", "motion": "stretches Mg–As"}, {"frequency_cm-1": 264, "symmetry": "A1 (∥ c)", "relative_intensity": 11, "raman_active": true, "kinetic_energy": "Mg 87%", "motion": "stretches Mg–As"}, {"frequency_cm-1": 264, "symmetry": "A2", "relative_intensity": null, "raman_active": true, "kinetic_energy": "Mg 85%", "motion": "stretches Mg–As"}]}, "structure": {"cell": {"a": 4.466, "b": 16.452, "c": 8.246}, "sites": [["Ba", "4a", 0, 0.0503, 0], ["Sr", "4a", 0, 0.2022, 0.3407], ["Mg", "4a", 0, 0.4037, 0.1393], ["As", "4a", 0, 0.1781, 0.7082], ["As", "4a", 0, 0.4428, 0.8085]], "relaxed_in": "r²SCAN+rVV10", "starting_structure": "a calculated one from the Open Quantum Materials Database"}, "ground_state": {"method": "r²SCAN+rVV10", "program": "dft", "energy_above_hull_meV_per_atom": 50, "magnetic_order": "none"}, "notes_on_the_results": {"notes": ["The second strongest line, at 133 cm⁻¹, is 86% as strong as the strongest, so a small error could make them change places.", "The Born charges, as means over directions and each element's atoms, are 2.32 for Ba, 2.22 for Sr, 1.74 for Mg and −3.14 for As. A line's dipole needn't follow from the mean Born charges, since their principal values run from 1.74 to 2.81 for Ba and from 1.51 to 2.91 for Sr.", "The remaining notes are on the crystal's structure and ground state.", "The crystal lies 50 meV per atom above another structure of this formula, one built by analogy with a form of BaCaMgAs₂, in space group Cmc2_1 too but with its atoms arranged differently."]}, "run_times": {"this_property": ["r²SCAN+rVV10 finite-difference Γ-point phonons with their ground state (10 atoms, 80 k-points): 67 s on 16 vCPUs (AMD EPYC).", "r²SCAN DFPT permittivity and Born charges with their ground state (10 atoms, 80 k-points, further k-points of its own for the field's response): 1.7 min on 16 vCPUs (Intel Xeon).", "Together these used 45 vCPU-minutes."]}}